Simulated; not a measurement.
{"film": "amorphous In–Ga oxide (In:Ga = 3:1)", "defect": "an added H₂ molecule", "series": "H₂ molecules in amorphous In–Ga oxide (In:Ga = 3:1), from site to site", "method": "Plane-wave PAW DFT in our DFT code, at the one k-point (¼, ¼, ¼) and at the film's own fixed lattice. r²SCAN found the structures, with the middle of a smooth cutoff at 330 eV in the searches and then at 540 eV. HSE06, DD-PBE0 and HISS are single points at those structures, at 510 eV. DD-PBE0 has 1/ε∞ = 0.255 of exact exchange, by the film's calculated ε∞, and HISS is a double range-separated hybrid. An even number of electrons was relaxed without spin, and then tested for a lower magnetic state in r²SCAN, but in the hybrids only at saddles with a narrow gap. \"HSE06, relaxed\" is no single point, but has each structure converged again in HSE06. At each charge DFT relaxed starting structures about the site, and for a full shell that stayed there a learned potential proposed more. The lowest form at the site was taken, which needn't be the lowest in the cell. Where hops were searched, it then settled, step by step, into any lower minimum that it reaches with its electrons kept, either over less than 0.2 eV or, if that minimum is no hop away, by a way no higher than its lowest hop. Values are for the settled form unless they say otherwise. Only intact H₂ was searched, and a split pair may lie lower. Its turning is treated as a harmonic vibration, which is crude in a wide void. A formation energy has the Fermi level at the conduction edge, counts O from ½O₂ and H from ½H₂ at rest, and has Kumagai and Oba's correction for a charge's images. A level (q/q′) is the Fermi level at which those charges tie. Levels are counted from the same method's conduction edge in the perfect cell, with its atoms at rest, so a negative one is in the gap and a positive one in the band. That edge is at Γ, from a 2×2×2 mesh. Electrons that spread over more than a quarter of the atoms are the band's, and give no value. Atoms' shares and charges, lengths and harmonic wavenumbers are r²SCAN's. A free energy adds the ideal gas and three modes for each atom that comes or goes, and no other change in the film's vibrations or edges. To see whether the glass itself had relaxed, each full shell's form was undone, with any missing O put back in the best of up to 25 holes. A form one hop away wasn't, and may include such a gain. It's the end of one of the lowest few hops, and others may end lower. In, Ga and Zn count as bonded to O within 2.65, 2.35 and 2.5 Å, and to H within 2.45, 2.2 and 2.25. A bond to O is broken or made if it passes that by 0.15 Å on both sides. Coordinates are in Å from the O, the vacant site, the H or the middle of two H.", "film's_making": "The film is modelled by 8 cubic, periodic and stoichiometric cells of 180 atoms, with no surface and no hydrogen of their own. A learned potential cooled each from a melt, at 10 K/ps from 1,900 to 700 K, at no pressure. r²SCAN relaxed the cells to zero pressure, though a cube keeps a shear stress of about 1 GPa, and aged them: it put a vacancy (neutral, and +2) or a proton at each O, or a hydride beside each metal atom, relaxed, undid that and relaxed again, and kept any form that was over 0.04 eV lower with no O–O or metal–metal bond. A wider search can still find lower ones. A sputtered or ALD film isn't made so, and its structure may differ.", "known_errors": "At 34 sites r²SCAN's search was repeated with twice the effort and another seed. Of their 60 forms, 49 kept their energy within 0.05 eV. Seven came out lower, by up to 0.4 eV (about 30% of r²SCAN's gap), and four higher, by up to 0.75. Forms in five compositions were relaxed again in cells eight times as large, in r²SCAN at the lower cutoff and with no new search. Some bare vacancies then gave their electrons to the band, and fell by 0.4 to 1.5 eV (30% of r²SCAN's gap or more), so the small cell can hold forms that a film wouldn't. They were all three neutral ones whose filled level lay within 0.3 eV of the conduction edge, three of 13 from there to 0.7, and seven of nine at +1 within 0.6, but none of 13 deeper forms. With electrons kept at the defect, 39 levels moved by 0.05 eV (root mean square; 4% of that gap), and 81 formation energies by 0.06, but 20 others, in which more than five atoms move over 0.5 Å, by 0.18 (15%). At the same structures, 16 r²SCAN levels differed in VASP by 0.04 eV, and 40 formation energies by 0.07 (root mean squares; 3 and 5% of the gap). From each method's conduction edge, 29 levels lay on average 0.57 eV higher in r²SCAN than in the RPA with G₀W₀'s edge, and 0.40 higher in HSE06 (19 and 14% of G₀W₀'s gap). DD-PBE0's and HISS's differed from the RPA's by 2 and 5% of it (root mean squares), though their gaps are 17% wider.", "lab_check": "We found no measured energy of H₂ in such a film, so that is unchecked. In crystalline ZnO, r²SCAN's harmonic H–H stretch was 1.4% under the one that measured lines imply.", "cell": {"atoms": "In54 Ga18 O108", "side_Å": 13.26, "film's_density_g/cm³": 6.51}, "site": "cell 4, site 83, an O that was chosen beside its cell's widest void", "cell's_gap_eV": {"r²SCAN": 1.29, "HSE06": 2.25, "DD-PBE0": 2.99, "HISS": 3.19, "HSE06, relaxed": 2.3}, "charges": [{"charge": "0", "starting_structures": "33, of which 3 went to another place or bonding", "hydrogen_is": "H₂", "hydrogen": [{"nearest_O_Å": 2.375, "other_H_Å": 0.748, "Bader_charge_e": 0.07}, {"nearest_O_Å": 2.338, "other_H_Å": 0.748, "Bader_charge_e": -0.09}], "from_the_chosen_site_Å": 2.42, "film's_change": {"furthest_move": "O by 0.81 Å", "move_over_0.5_Å": "1 O", "bonds_broken": "1 Ga–O", "bonds_made": "1 In–O"}, "atoms_within_3.5_Å_xyz": "H 0.11 -0.28 0.22; H -0.11 0.28 -0.22; Ga -2.50 0.27 0.15; O -1.89 -0.48 1.71; O 0.68 1.12 2.29; O -1.86 1.66 -0.93; O 2.50 0.66 -0.69; O 1.18 -1.71 -1.72; O 1.48 -1.90 1.29; Ga 1.75 0.01 -2.17; In -0.78 -1.69 -2.09; O 0.10 0.52 -2.85; O -2.44 -1.27 -0.95; In 1.94 2.06 0.74; O 0.43 3.25 -0.04; Ga -1.00 1.98 -2.54; In -1.43 1.24 2.94", "H's_wavenumbers_cm⁻¹": [4276, 681, 567, 495, 421, 342], "formation_energy_eV": {"r²SCAN": 0.22, "HSE06": 0.35, "DD-PBE0": 0.34, "HISS": 0.3, "HSE06, relaxed": 0.34}, "to_add_for_a_free_energy_eV": {"for its H, against 0.05 bar of H₂": {"100 °C": 0.63, "250 °C": 0.85, "400 °C": 1.06}}}], "note_on_the_runs": "A run of rough relaxations has up to four, with the time of all and the steps of the longest.", "run_times": ["rough r²SCAN relaxations of a search, in our DFT code, 10 runs (180 to 182 atoms): 60 to 483 s each on 8 vCPUs (AMD EPYC).", "relaxations with a learned potential, and not DFT (182 atoms): 8 s on one shared H100.", "r²SCAN relaxation and single point, in our DFT code, 2 runs (180 to 182 atoms): 159 to 257 s each on 8 vCPUs (AMD EPYC).", "single points in HSE06, DD-PBE0, HISS, with the search for lower states, in our DFT code, 2 runs (180 to 182 atoms): 41 to 44 s each on one H200.", "HSE06 relaxation and single point, in our DFT code, 2 runs (180 to 182 atoms): 22 to 24 s each on one H200.", "r²SCAN force constants by finite differences, in our DFT code (182 atoms): 317 s on 8 vCPUs (AMD EPYC).", "the molecule H₂ in each method, in our DFT code (2 atoms): 44 s on one H200.", "rough r²SCAN relaxations of a search, in our DFT code (180 atoms): 8 s on one H200.", "r²SCAN relaxation and single point, in our DFT code (180 atoms): 12 s on one H200.", "single points in r²SCAN, HSE06, DD-PBE0, HISS, with the search for lower states, in our DFT code (180 atoms): 150 s on one H200.", "single points in HSE06, with the search for lower states, in our DFT code (180 atoms): 41 s on one H200."]}